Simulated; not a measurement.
{"formula": "Ba2PdCuZn6", "space_group": "Fm-3m", "property": "relaxed structure and formation energy", "method": {"name": "r²SCAN", "program": "dft", "known_error": "On alloys and other crystals with few anions or none in our tests, it missed measured formation enthalpies by 0.05 eV per atom and volumes by 1.5% on average. Its competing phases and elements may have used any of our builds. Put on one zero, their energies agreed within 0.13 meV per atom in nine of ten, but about one magnetic run in fifty ended in another state."}, "notes": ["A learned potential took the relaxation's first steps, and DFT finished it. No distortion of lower symmetry was looked for, except any that an order of spins or orbitals brings, so the crystal may be unstable against one.", "The hull is built from a list of measured and predicted phases of these elements, in the same method. Most of those were relaxed by a learned potential and then loosely by DFT, which in a few left the potential's cell as it was.", "In our tests the cohesive energies of 22 transition metals missed by 0.4 eV per atom on average, and a compound carries its elements' errors in proportion.", "The states at the Fermi level are averaged over about 0.1 eV.", "The formation energy is relative to bcc Ba, fcc Pd (ferromagnetic in r²SCAN, unlike the real metal; the moments lower that metal by about 10 meV per Pd atom), fcc Cu and hcp Zn.", "Our list of phases has no other structure of this formula, so none was compared."], "values": {"formation_energy_eV_per_atom": -0.222, "energy_above_hull_meV_per_atom": 102, "cohesive_energy_eV_per_atom": 2.31, "band_gap_eV": 0.0, "states_at_fermi_level_per_eV_per_atom": 0.56, "unenhanced_sommerfeld_coefficient_mJ_per_K2_per_mol_of_atoms": 1.31, "density_g_per_cm3": 6.17, "volume_Å3_per_atom": 22.54, "magnetic_order": "none", "dimensions_of_bonding": 3, "is_polar": false, "nearest_neighbours_Å": {"Cu–Zn": 2.37, "Pd–Zn": 2.46, "Ba–Zn": 3.42}, "neighbours": {"Ba": "12 Zn at 3.42 Å [cuboctahedron]", "Pd": "6 Zn at 2.46 Å [octahedron]", "Cu": "6 Zn at 2.37 Å [octahedron]", "Zn": "1 Cu at 2.37 Å, 1 Pd at 2.46 Å (Cu–Zn–Pd 180°), 4 Zn at 3.35 Å and 4 Ba at 3.42 Å"}, "lowest_mixture_of_other_formulas": [{"formula": "BaPdZn2", "space_group": "Cmcm", "share_of_atoms": 0.4, "formation_energy_eV_per_atom": -0.471, "structure_is_from": "OQMD"}, {"formula": "BaZn5", "space_group": "Cmcm", "share_of_atoms": 0.3, "formation_energy_eV_per_atom": -0.26, "structure_is_from": "the Materials Project"}, {"formula": "BaCu2Zn3", "space_group": "Cmcm", "share_of_atoms": 0.3, "formation_energy_eV_per_atom": -0.19, "structure_is_from": "Alexandria"}], "energy_above_that_mixture_meV_per_atom": 102}, "structure": {"cell": {"a": 9.661}, "sites": [["Ba", "8c", 0.25, 0.25, 0.25], ["Pd", "4a", 0, 0, 0], ["Cu", "4b", 0.5, 0.5, 0.5], ["Zn", "24e", 0.2546, 0, 0]], "relaxed_in": "r²SCAN", "before_relaxation": {"source": "a calculated one from the Alexandria database", "space_group": "Fm-3m", "cell": {"a": 9.801}, "sites": [["Ba", "8c", 0.25, 0.25, 0.25], ["Pd", "4a", 0, 0, 0], ["Cu", "4b", 0.5, 0.5, 0.5], ["Zn", "24e", 0.2546, 0, 0]]}}, "notes_on_the_results": {"notes": ["No lower state came from starting with parallel or opposed spins."]}, "run_times": {"relaxation_and_ground_state": ["The learned potential PET-MAD, first guess at the structure, which DFT may not use (10 atoms): 12 s on 4 vCPUs (Intel Xeon).", "r²SCAN single point, 8 runs (10 atoms): from 5 s (5×5×5 k-mesh, light settings) to 10 s (5×5×5 k-mesh, spin-polarised, light settings) on 4 vCPUs (AMD EPYC), summing to 60 s.", "r²SCAN single point, 2 runs (20 atoms, 108 k-points, spin-polarised, light settings): 14 to 15 s each on 16 vCPUs (AMD EPYC).", "r²SCAN relaxation (10 atoms, 6×6×6 k-mesh, 4 steps): 10 s on 4 vCPUs (AMD EPYC).", "r²SCAN single point with band energies (10 atoms, 6×6×6 k-mesh, bands at 45 k-points): 14 s on 4 vCPUs (AMD EPYC).", "Together these used 14 vCPU-minutes."]}}